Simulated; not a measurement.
{"film": "densified amorphous SiO₂", "guest": "Li", "charge": "+1", "method": "Plane-wave PAW DFT in our DFT code, at Γ, in fixed periodic cells with one added atom of the guest. Many starts were proposed by a learned potential, and r²SCAN found every structure here, with a cutoff of 330 eV, coarse grids and a held total spin. Energies are single points at those structures, with a free spin and the program's search for lower electronic states, in r²SCAN, r²SCAN+rVV10 and PBEsol at 570 eV, and in HSE06 and DD-PBE0 at 510 eV. (The cutoffs are smooth, and the program's warnings quote their upper ends, 10% higher.) Another method may prefer another site, spin or path than r²SCAN's. DD-PBE0 is PBE0 with 1/ε∞ of exact exchange, here 0.43. A full shell with a wide gap was tested for a magnetic state only in r²SCAN. There is no spin–orbit coupling, and no thermal or zero-point term. A cell's highest filled and lowest empty Kohn–Sham levels are given where they lie at the guest, shifted for its images, which can put them outside the gap.", "cells": "The film is modelled by 5 periodic cells, with no surface, which were chosen from 12 for a low energy and a wide gap. Each was built from chosen groups, with no dangling bond, by Wooten, Winer and Weaire's bond switching on our own rough springs, at a chosen 2.7 g/cm³, so its chemistry is assumed, and a deposited film has more defects. The learned potential PET-MAD-S 1.6 then relaxed each, with or without a brief anneal, and kept whichever of 40 or more local disturbances lowered it, and r²SCAN+rVV10 relaxed it to zero stress. This record uses 2 of them.", "check_against_measurements": "This film and charge haven't been checked. In the method's main check, which it missed, singly charged ions' barriers in SiO₂ and As₂Se₃ were about a quarter too low. Six looser comparisons were from 56% too low to 31% too high, and four disputed or doubtful measurements were missed by factors of 2 to 9.", "known_errors": "Cells' barriers scatter by a median 21% of their mean. A missed chain leaves a barrier too high, and a missed site too low. Searched twice as hard from another seed, 11 barriers under 2.8 eV moved by a mean of 7% (37% at worst). Higher ones are usually too high: 11 moved by a mean of 12% (39% at worst), mostly downwards. The RPA, at r²SCAN's structures, differed from 113 full shells' barriers by a mean of 4%, and VASP's r²SCAN from 14 barriers by 1%. In cells four times as large, 9 barriers at charge +1 moved by a mean of 1.4%, and 3 other saddles weren't found again. Real films have rarer and deeper traps, and other defects, than a few small cells do.", "film_alone": {"atoms_in_a_cell": {"Si": 40, "O": 80}, "density_g_per_cm3": 2.57, "r²SCAN_permittivity_at_Γ_as_a_median_of_three_cells": {"static": 4.32, "optical": 2.33}, "gap_at_Γ_eV": {"r²SCAN": 6.37, "r²SCAN+rVV10": 6.26, "PBEsol": 5.62, "HSE06": 7.54, "DD-PBE0": 10.23}}, "definitions": "A cell's barrier is the highest top on the lowest chain of hops found that takes the guest from its lowest site to a site at least 10 Å away, and counts from the lowest site. The search, in r²SCAN, pulled the guest from the low sites in many directions, ran elastic bands between some of them, converged the saddles that mattered, and relaxed to both sides of each. The other methods were run only at the first site and r²SCAN's one or two highest tops, so they can miss their own highest. It's that atom's own barrier, with no field and no other defect. The charge is the whole cell's, and the barrier has no correction for its images. The film's strain energy is that of its atoms as they stand, with the guest taken away, over the untouched film. Its lasting change compares the last site with the first, each emptied and relaxed. Two of the film's atoms count as bonded up to 0.33 Å over their covalent radii's sum, unless both are Si, Ge, B or P and they share two or more N, O or C neighbours. A bond is listed as broken or made only if their distance also changes by over 0.5 Å, and a metal's contacts with metals, Si or Ge aren't listed.", "this_charge's_mean_energy_over_the_stablest_at_mid-gap_eV": {"r²SCAN": 0.0, "HSE06": 0.0}, "mean_barrier_eV": {"r²SCAN": 0.78, "r²SCAN+rVV10": 0.78, "PBEsol": 0.75, "HSE06": 0.77, "DD-PBE0": 0.8}, "methods_spread_percent_of_r²SCAN's": 6, "methods_agree_on_the_cells'_order": true, "rates": {"about": "log₁₀ of the rate a second of such a move, from each method's mean barrier, with an assumed prefactor of 10¹³ a second, no field, and the film and the charge unchanged. An error of 0.2 eV is 1.5 powers of ten at 400 °C.", "100 °C": {"r²SCAN": 2.5, "r²SCAN+rVV10": 2.5, "PBEsol": 2.9, "HSE06": 2.6, "DD-PBE0": 2.2, "r²SCAN's_slowest_and_fastest_cells": [1.9, 3.1]}, "400 °C": {"r²SCAN": 7.2, "r²SCAN+rVV10": 7.2, "PBEsol": 7.4, "HSE06": 7.2, "DD-PBE0": 7.0, "r²SCAN's_slowest_and_fastest_cells": [6.9, 7.5]}}, "by_cell": {"cell 1": {"search": "99 pulls and 22 bands met 40 sites and 17 converged saddles, in 4,267 force calls, until nothing was left to try.", "barrier_eV": {"r²SCAN": 0.82, "r²SCAN+rVV10": 0.82, "PBEsol": 0.79, "HSE06": 0.81, "DD-PBE0": 0.83, "RPA on r²SCAN's orbitals, at Γ only, with a screening cutoff of 400 eV": 0.82}, "r²SCAN": {"lowest_site": {"film's_bonds_changed": "none", "neighbours_Å": "O 1.86, O 1.91, O 1.96, O 2.02", "guest's_Bader_charge_e": 0.9, "cell's_moment_μB": 0, "film's_strain_energy_eV": 0.53, "atoms_within_3.6_Å_of_the_guest_xyz": "O -0.43 1.78 0.36; O 1.56 -0.76 0.78; O -0.18 -0.09 -1.95; O -1.69 -1.08 -0.25; Si -1.26 -1.31 -1.82; O 0.97 1.25 2.43; Si 1.82 -0.09 2.28; O -0.83 -2.12 1.96; Si 0.24 2.48 1.71; O 1.52 1.90 -1.88; Si -1.52 2.65 -0.47; Si -2.14 -2.01 1.03; Si 0.65 0.97 -2.89; Si 2.44 -2.11 0.34; O -0.51 -2.72 -1.93; O -2.30 1.87 -1.66; O 1.39 -3.22 -0.15"}, "highest_top": {"distance_from_the_lowest_site_Å": 1.8, "film's_bonds_changed_since_then": "none", "neighbours_Å": "O 1.87, O 1.90", "guest's_Bader_charge_e": 0.92, "cell's_moment_μB": 0, "film's_strain_energy_eV": 0.54, "atoms_within_3.6_Å_of_the_guest_xyz": "O 0.91 1.48 -0.70; O -0.39 -1.38 -1.24; Si -0.76 -2.41 -0.01; O -1.86 -1.53 0.82; O 0.57 -2.46 0.90; O 2.23 0.86 1.35; Si 1.63 2.16 0.63; Si -0.13 2.39 -1.56; O -1.25 2.73 -0.46; Si 0.19 -1.55 -2.78; O 2.98 -1.13 -0.29; O 0.47 2.78 1.53; O 1.18 -0.30 -3.00; O -0.91 1.60 -2.74; Si 3.17 -0.44 1.17"}, "hops": [{"top_eV": 0.82, "neighbours_at_the_top_Å": "O 1.87, O 1.90", "next_site_eV": 0.29, "neighbours_there_Å": "O 2.06, O 2.12, O 2.14", "guest_moves_Å": 4.1, "film's_largest_move_Å": 0.3, "lesser_sites_passed": 1}, {"top_eV": 0.59, "neighbours_at_the_top_Å": "O 2.06, O 2.12, O 2.12", "next_site_eV": 0.18, "neighbours_there_Å": "O 2.01, O 2.11, O 2.15, O 2.21, O 2.35", "guest_moves_Å": 4.6, "film's_largest_move_Å": 0.2, "lesser_sites_passed": 1}, {"top_eV": 0.65, "neighbours_at_the_top_Å": "O 1.92, O 1.94, O 2.00, O 2.18", "next_site_eV": 0.24, "neighbours_there_Å": "O 1.90, O 1.93, O 1.97", "guest_moves_Å": 4.6, "film's_largest_move_Å": 0.2}, {"top_eV": 0.44, "neighbours_at_the_top_Å": "O 1.89, O 1.90", "next_site_eV": 0.29, "neighbours_there_Å": "O 1.98, O 2.16, O 2.23, O 2.43", "guest_moves_Å": 2.0, "film's_largest_move_Å": 0.2}], "film's_bonds_changed_at_the_end": "none", "lasting_change_in_the_film_eV": 0.0}}, "cell 2": {"search": "206 pulls and 9 bands met 38 sites and 15 converged saddles, in 4,336 force calls, of which the last 3,700 gained little or nothing.", "barrier_eV": {"r²SCAN": 0.73, "r²SCAN+rVV10": 0.73, "PBEsol": 0.7, "HSE06": 0.73, "DD-PBE0": 0.76}, "r²SCAN": {"lowest_site": {"film's_bonds_changed": "none", "neighbours_Å": "O 1.99, O 2.00, O 2.02, O 2.09", "guest's_Bader_charge_e": 0.91, "cell's_moment_μB": 0, "film's_strain_energy_eV": 0.5, "atoms_within_3.6_Å_of_the_guest_xyz": "O 0.25 -1.40 -1.39; O -0.71 -0.58 1.78; O 1.76 0.98 0.03; O -1.47 1.39 0.50; O -2.27 -1.02 -0.91; Si -1.67 0.72 1.97; Si -1.24 -2.10 -1.53; Si 1.57 2.55 0.59; Si 1.39 -1.18 -2.56; Si 3.14 0.25 -0.56; Si -0.16 -1.82 2.68; O 2.73 -0.73 -1.77; O 0.28 3.37 0.08; O 0.12 -3.00 1.62; O 0.58 2.46 -2.30; Si -2.64 2.28 -0.24; O 1.43 2.41 2.17; O 0.94 0.08 -3.45; O -1.45 1.10 -3.08"}, "highest_top": {"distance_from_the_lowest_site_Å": 8.4, "film's_bonds_changed_since_then": "none", "neighbours_Å": "O 1.84, O 2.06, O 2.19, O 2.41", "guest's_Bader_charge_e": 0.92, "cell's_moment_μB": 0, "film's_strain_energy_eV": 0.63, "atoms_within_3.6_Å_of_the_guest_xyz": "O 1.02 -0.64 1.39; O -1.31 1.24 1.00; O -1.76 0.14 -1.30; O 0.44 0.92 -2.18; Si -0.66 -0.24 -2.49; Si -2.17 1.48 -0.40; O 1.89 -1.81 -0.54; O -0.09 -1.72 -2.15; Si 2.40 -1.35 0.88; Si 0.47 -0.62 2.94; O -1.07 -2.77 0.81; Si -0.65 1.99 2.32; O 0.29 0.95 3.14; Si 1.05 -2.73 -1.57; O -1.53 2.76 -1.15; O -0.92 -1.44 3.04; O 0.27 3.15 1.66"}, "hops": [{"top_eV": 0.5, "neighbours_at_the_top_Å": "O 1.90, O 1.99, O 2.32", "next_site_eV": 0.25, "neighbours_there_Å": "O 2.00, O 2.03, O 2.05, O 2.24", "guest_moves_Å": 2.5, "film's_largest_move_Å": 0.2}, {"top_eV": 0.49, "neighbours_at_the_top_Å": "O 2.01, O 2.10", "next_site_eV": 0.29, "neighbours_there_Å": "O 1.95, O 1.99, O 2.07", "guest_moves_Å": 2.9, "film's_largest_move_Å": 0.2}, {"top_eV": 0.5, "neighbours_at_the_top_Å": "O 1.85, O 1.91, O 2.03", "next_site_eV": 0.23, "neighbours_there_Å": "O 1.95, O 2.00, O 2.03, O 2.14, O 2.52", "guest_moves_Å": 2.9, "film's_largest_move_Å": 0.4}, {"top_eV": 0.73, "neighbours_at_the_top_Å": "O 1.84, O 2.06, O 2.19, O 2.41", "next_site_eV": 0.31, "neighbours_there_Å": "O 1.99, O 2.07, O 2.08, O 2.45", "guest_moves_Å": 3.1, "film's_largest_move_Å": 0.6}, {"top_eV": 0.52, "neighbours_at_the_top_Å": "O 1.94, O 2.08, Si 2.80", "next_site_eV": 0.43, "neighbours_there_Å": "O 1.98, O 2.00", "guest_moves_Å": 2.1, "film's_largest_move_Å": 0.3}, {"top_eV": 0.53, "neighbours_at_the_top_Å": "O 1.97, O 2.21, O 2.25", "next_site_eV": 0.44, "neighbours_there_Å": "O 2.00, O 2.10, O 2.12, O 2.38", "guest_moves_Å": 2.0, "film's_largest_move_Å": 0.2}], "film's_bonds_changed_at_the_end": "none", "lasting_change_in_the_film_eV": 0.0}}}, "run_times": ["further relaxations at one charge, in r²SCAN at the searches' cutoff, in our DFT code, 2 runs (121 atoms): 529 to 773 s each on 8 vCPUs (AMD EPYC).", "a stretch of the search for hops, in r²SCAN at the searches' cutoff, in our DFT code, 2 runs (121 atoms): 6,449 to 6,957 s each on 16 vCPUs (Intel Xeon).", "single points in r²SCAN, with the search for lower states, in our DFT code, 6 runs (120 to 121 atoms): 98 to 846 s each on 8 vCPUs (AMD EPYC, AMD EPYC 9755, Intel Xeon).", "single points in r²SCAN, then r²SCAN+rVV10, then PBEsol, with the search for lower states, in our DFT code, 5 runs (121 atoms): 98 to 250 s each on 8 vCPUs (AMD EPYC, AMD EPYC 9755, Intel Xeon).", "single points in HSE06, then DD-PBE0, with the search for lower states, in our DFT code, 5 runs (121 atoms): 15 to 17 s each on one H100.", "relaxations of the film with the guest taken out, in r²SCAN at the searches' cutoff, in our DFT code, 2 runs (120 atoms): 300 to 387 s each on 4 vCPUs (Intel Xeon).", "single point with r²SCAN, then the RPA, in our DFT code, 3 runs (121 atoms): 42 to 47 s each on one H100."]}